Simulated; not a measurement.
{"fragment": "CH2C(O)O", "formula": "C2H2O2", "face": "Mo(110)", "about": "Part of a network of reactions for the thermal atomic layer deposition of Mo on itself. The slab was cut from the crystal at rev-vdW-DF2's lattice (a = 3.149 Å), and is 6.7 Å thick, with its lowest 50% of atoms held. In rev-vdW-DF2's tests of this slab with Cl, CO and an adatom, a finer k-mesh than the energies' moved an energy of adsorption by up to 0.03 eV (1.5%), a wider cell (where the site was the same) by 0.02 eV (0.8%), and more held layers by 0.02 eV (0.9%), where the percentages are of those energies' mean size. ", "method": "Plane-wave PAW DFT. rev-vdW-DF2 made the structures and vibrations, from starts that learned potentials proposed, and r²SCAN+rVV10, optB88-vdW and RPBE are single points on those structures. optB88-vdW is close kin to rev-vdW-DF2, so their agreement shows little, and RPBE has no dispersion, so it binds large fragments too weakly. A star marks what is adsorbed. Each fragment is alone in its cell on a clean face, where a film that grows is crowded and rough. Energies are electronic, with no zero-point energy unless they say so. The slab is Mo64, with its lowest 32 atoms held, in a cell of 1.12 nm² by 22.5 Å, with a dipole correction. Its k-mesh is 2×2 shifted for structures and 3×3 for energies, which are extrapolated from a Gaussian smearing of 0.2 eV. Each energy had a search for lower electronic states. rev-vdW-DF2's also tested for a magnet, and the other methods have spin only where it found one. Free molecules and solids were relaxed in rev-vdW-DF2 too, in cells and meshes of their own, and each method has one cutoff for them and the slab. Atoms count as bonded within 1.22 times the sum of their covalent radii plus 0.1 Å, and hollows of different stacking aren't told apart. Wavenumbers are with the slab held still, so by the reduced mass the stretch of a bond to one of its atoms is too low, by up to about half where that atom is much the lighter.", "search": "The learned potential PET-MAD relaxed 112 starts, which were made by docking it at random sites. It then tried 64 changes to the lowest. Another learned potential relaxed 144 more starts. DFT relaxed 5 of the proposed structures.", "known_errors": ["Against 9 binding energies of H, O and small molecules on Ru, Rh and Ir, derived from measurements, the mean absolute error was 0.33 eV (29% of the mean size) in rev-vdW-DF2, 0.49 (43%) in r²SCAN+rVV10, 0.33 (29%) in optB88-vdW and 0.29 (25%) in RPBE. In rev-vdW-DF2, all of them were too strong. RPBE's error is mostly that of NH₃ and two alkanes, which it binds too weakly or not at all. In rev-vdW-DF2, 7 differences between them of over 0.2 eV (0.61 on average) were 25% off, and 100% had the right sign. So rev-vdW-DF2 missed our pass mark (0.2 eV and 25%, with differences under 50% off and 85% right in sign). Trends between faces are barely tested. No measured case had a halogen, a precursor or a large ligand, or was on Mo or a compound.", "A random 75 early fragments were searched again, about three times as hard and from another seed. In rev-vdW-DF2 that found a state over 0.1 eV lower (3% of a mean formation energy) in 6 of them, by at most 0.8 eV. The larger ones among them had had about 50 to 65 starts on PET-MAD, where later ones have 112."], "formation_energy_eV": {"reaction": "2 CH4(g) + 2 H2O(g) → CH2C(O)O* + 5 H2(g)", "rev-vdW-DF2": 0.64, "r²SCAN+rVV10": 0.75, "optB88-vdW": 0.51, "RPBE": 2.09, "range": "1.58 eV, 158% of their mean size (0.24 eV without RPBE)", "signs": "agree"}, "in_rev-vdW-DF2": {"bonded": "C to 1 Mo; C to 2 Mo; O to 2 Mo (×2)", "bonds_to_the_slab_Å": {"C1–Mo(s)": [2.42], "C4–Mo(s)": [2.57, 2.59], "O5–Mo(s)": [2.17, 2.26], "O6–Mo(s)": [2.17, 2.26]}, "own_bonds_Å": {"C1–H2": 1.09, "C1–H3": 1.09, "C1–C4": 1.39, "C4–O5": 1.35, "C4–O6": 1.35}, "bader_charge_e": -1.23, "bader_charges_e": {"C1": -0.16, "H2": 0.06, "H3": 0.06, "C4": 1.06, "O5": -1.13, "O6": -1.13}, "work_function_eV": {"clean": 4.84, "with_it": 4.64}, "d_band_centre_of_the_bonded_atoms_when_clean_eV": -0.21, "largest_move_of_a_slab_atom_Å": 0.13, "wavenumbers_cm-1": "119 146 206 256 314 318 460 573 638 671 776 889 925 1181 1328 1467 3061 3152", "poses_and_their_eV_above_it_on_the_structures_mesh": [["C to 1 Mo; C to 2 Mo; O to 2 Mo (×2)", 0.0], ["C to 2 Mo (×2); O to 1 Mo; O to 2 Mo", 0.08], ["C to 1 Mo (×2); O to 2 Mo (×2)", 0.1], ["C to 2 Mo; C to 1 Mo; O to 2 Mo (×2)", 0.36]], "structure_Å": "C1 0.00 0.00 2.41; H2 0.52 -0.88 2.79; H3 -1.00 0.20 2.79; C4 0.77 1.09 2.02; O5 0.28 2.32 1.78; O6 2.10 1.04 1.78; Mo(s) -0.15 -0.21 0.00; Mo(s) 1.78 2.52 0.11; Mo(s) -1.04 2.53 0.07; Mo(s) 2.73 -0.14 0.07"}, "run_times": ["a search for a fragment's poses with the learned potential PET-MAD (70 atoms): 222 s on 16 vCPUs (AMD EPYC).", "relaxations with a learned potential, and not DFT (70 atoms): 14 s on one shared H100.", "rev-vdW-DF2 relaxation of a slab, 6 runs (64 to 70 atoms): 29 to 108 s each on 16 vCPUs (AMD EPYC, Intel Xeon).", "rev-vdW-DF2 single point on a slab, with a search for lower electronic states, 4 runs (64 to 70 atoms): 19 to 1,289 s each on 16 vCPUs (AMD EPYC, Intel Xeon).", "r²SCAN+rVV10 single point on a slab, with a search for lower electronic states, 2 runs (64 to 70 atoms): 123 to 128 s each on 16 vCPUs (AMD EPYC).", "optB88-vdW single point on a slab, with a search for lower electronic states, 2 runs (64 to 70 atoms): 37 to 46 s each on 16 vCPUs (AMD EPYC).", "RPBE single point on a slab, with a search for lower electronic states, 2 runs (64 to 70 atoms): 32 to 214 s each on 16 vCPUs (AMD EPYC, Intel Xeon).", "rev-vdW-DF2 force constants of an adsorbate by finite differences in the DFT code (70 atoms): 603 s on 16 vCPUs (AMD EPYC)."]}